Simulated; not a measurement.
{"formula": "La2Al3Ge", "space_group": "P-6m2", "property": "orbital make-up of the electronic states", "method": {"name": "r²SCAN, with Löwdin's projections of the states", "program": "our DFT code", "known_error": "In our tests on 61 crystals, our DFT code and VASP agreed within 0.05 eV on a centre and 1 point on a share nine times in ten, but another choice of orbitals often changes a share by 10 to 60% of itself, and typically moves a centre by 0.1 eV, or by 0.3 for an early metal's d and 0.7 for a metal's p."}, "notes": ["Our DFT code projects the states on free atoms' orbitals, made orthogonal by Löwdin's method, and our own script averages over energy, so counts and shares are approximate.", "A shell's centre is the mean energy of the middle 80% of its filled states, over all its element's atoms, and its marks are the means around their 10% and 90% points. Its count includes its share of the bonds, so a formally empty shell has one too.", "Energies are from the Fermi level, and states are counted down to −12 eV, or −17 for La 5d, Al 3p, Ge 4s and Ge 4p. A shell may have gaps between its marks, so its centre is a mean and needn't be a level. Weight in a distant band can pull a mark far out, and the centre too.", "Densities of states are of both spins, and are converged to about 5%, except beside narrow peaks and in dips. Those at the Fermi level are averaged over about 0.1 eV, so beside a steep edge they take in its tail.", "The rest of the states lies in shells that aren't named, such as most elements' outer s, or in no orbital, as between the atoms. Most metals' empty p shells aren't projected on, so their neighbours' counts and shares take in part of that weight.", "The d shell of La is wide enough to take in part of the neighbours' states, so its weight in the filled states and at the Fermi level can be too high.", "The f shell of La is empty in the free atom, so its count is mixed in from other states, and its weight in the filled states and at the Fermi level depends much on the projection."], "caution": "The crystal's structure or ground state is in some doubt; see the notes after the results.", "values": {"filled_shells": {"La 5d": {"electrons_per_atom": 2.2, "centre_eV": -1.64, "lower_mark_eV": -5.9, "upper_mark_eV": -0.2}, "La 4f": {"electrons_per_atom": 0.1, "centre_eV": -1.51, "lower_mark_eV": -4.6, "upper_mark_eV": -0.2}, "Al 3p": {"electrons_per_atom": 2.2, "centre_eV": -2.26, "lower_mark_eV": -6.8, "upper_mark_eV": -0.5}, "Ge 4s": {"electrons_per_atom": 1.2, "centre_eV": -9.14, "lower_mark_eV": -9.9, "upper_mark_eV": -5.8}, "Ge 4p": {"electrons_per_atom": 3.0, "centre_eV": -2.91, "lower_mark_eV": -5.7, "upper_mark_eV": -1.2}}, "states_at_the_fermi_level_per_eV_per_atom": 0.42, "mean_states_per_eV_per_atom_in_ranges_from_the_fermi_level": {"−1.5 to 0 eV": 0.69, "−0.3 to 0 eV": 0.5, "0 to 0.3 eV": 0.37, "0 to 1.5 eV": 0.49}, "shares_at_the_fermi_level_percent": {"La 5d": 61, "Al 3p": 20, "Ge 4p": 7, "La 4f": 5, "Ge 4s": 1, "the rest": 6}, "states_at_the_fermi_level_per_eV_per_atom_of_its_element": {"La 5d": 0.76, "La 4f": 0.061, "Al 3p": 0.17, "Ge 4s": 0.019, "Ge 4p": 0.18}}, "structure": {"cell": {"a": 4.37, "c": 8.949}, "sites": [["La", "2g", 0, 0, 0.2505], ["Al", "1c", "1/3", "2/3", 0], ["Al", "1d", "1/3", "2/3", 0.5], ["Al", "1e", "2/3", "1/3", 0], ["Ge", "1f", "2/3", "1/3", 0.5]], "relaxed_in": "r²SCAN", "starting_structure": "a calculated one from the Materials Project"}, "ground_state": {"method": "r²SCAN", "program": "our DFT code", "energy_above_hull_meV_per_atom": 21, "magnetic_order": "none"}, "notes_on_the_results": {"notes": ["Within 1.5 eV of the Fermi level the density of states, per eV and atom and averaged over about 0.1 eV, is highest (1.19) at −0.60 eV. It stays above half of that from −1.18 to −0.33 eV. Within 1.5 eV of the Fermi level it is lowest (0.12) at +0.60 eV.", "The remaining notes are on the crystal's structure and ground state.", "Another structure of this formula, one built by analogy with a form of Pr₂Al₃Ge, in space group Pmm2, lies 19 meV per atom below the crystal."]}, "run_times": {"this_property": ["Our DFT code, r²SCAN single point with density of states (6 atoms, 324 k-points, 2,312-point k-mesh for the density of states): 39 s on 4 vCPUs (AMD EPYC)."]}}